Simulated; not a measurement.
{"formula": "C6H9N3O2", "space_group": "P2_1", "property": "relaxed structure and formation energy", "method": {"name": "r²SCAN+rVV10", "program": "dft", "known_error": "On molecular and organic crystals with hydrogen in our tests, none with a Hubbard U, it put 14 formation energies 0.1 eV per atom below their measured enthalpies, and made volumes 5% too small, on average. Its competing phases and elements may have used any of our builds. Put on one zero, their energies agreed within 0.13 meV per atom in nine of ten, but about one magnetic run in fifty ended in another state."}, "notes": ["A learned potential took the relaxation's first steps, and DFT finished it. No distortion of lower symmetry was looked for, except any that an order of spins or orbitals brings, so the crystal may be unstable against one.", "The hull is built from a list of measured and predicted phases of these elements, in the same method. Most of those were relaxed by a learned potential and then loosely by DFT, which in a few left the potential's cell as it was.", "The formation energy leaves out zero-point energy, which matters with so much hydrogen, and in our tests those of compounds rich in N–H bonds lay 0.06 to 0.19 eV per atom below their measured enthalpies.", "The cohesive energy is relative to free atoms, and not to free molecules.", "An organic compound can lie far above the hull and still keep, since its bonds change only over high barriers.", "The groups are judged by their atoms' distances, and leave out bonds to metals.", "A label such as C1 counts that element's sites, in the structure's order.", "The formation energy is relative to graphite, H₂ molecules, O₂ molecules and N₂ molecules.", "Our list of phases has no other structure of this formula, so none was compared.", "In a crystal of molecules, the gap in r²SCAN+rVV10 was typically 35 to 45% narrower than by G₀W₀ in our tests."], "structure": {"cell": {"a": 5.1, "b": 7.07, "c": 9.43, "beta": 96.4}, "sites": [["C", "2a", 0.0549, 0, 0.0049], ["C", "2a", 0.0669, 0.8856, 0.4844], ["C", "2a", 0.1221, 0.0578, 0.8566], ["C", "2a", 0.1283, 0.8822, 0.7612], ["C", "2a", 0.1971, 0.9289, 0.6157], ["C", "2a", 0.428, 0.044, 0.4582], ["H", "2a", 0.0276, 0.6563, 0.1908], ["H", "2a", 0.0659, 0.3159, 0.2462], ["H", "2a", 0.1141, 0.3098, 0.5454], ["H", "2a", 0.1869, 0.9543, 0.2754], ["H", "2a", 0.2703, 0.7809, 0.8143], ["H", "2a", 0.3555, 0.2934, 0.9041], ["H", "2a", 0.422, 0.6156, 0.5936], ["H", "2a", 0.4484, 0.1572, 0.768], ["H", "2a", 0.477, 0.5876, 0.0639], ["O", "2a", 0.186, 0.4782, 0.9818], ["O", "2a", 0.2438, 0.9718, 0.0992], ["N", "2a", 0.2168, 0.9599, 0.386], ["N", "2a", 0.3802, 0.1571, 0.8678], ["N", "2a", 0.4246, 0.0282, 0.5977]], "relaxed_in": "r²SCAN+rVV10", "before_relaxation": {"source": "a measured one from the Crystallography Open Database", "space_group": "P2_1", "cell": {"a": 5.166, "b": 7.276, "c": 9.498, "beta": 97.32}, "sites": [["C", "2a", 0.053, 0, 0.004], ["C", "2a", 0.0735, 0.8948, 0.4842], ["C", "2a", 0.1197, 0.0609, 0.8572], ["C", "2a", 0.1306, 0.8915, 0.7609], ["C", "2a", 0.1993, 0.9397, 0.6163], ["C", "2a", 0.4256, 0.0564, 0.4624], ["H", "2a", 0.0315, 0.6562, 0.1888], ["H", "2a", 0.0597, 0.3261, 0.249], ["H", "2a", 0.1016, 0.3197, 0.5477], ["H", "2a", 0.1849, 0.9603, 0.2827], ["H", "2a", 0.2714, 0.7947, 0.8157], ["H", "2a", 0.3448, 0.2866, 0.91], ["H", "2a", 0.4274, 0.6317, 0.5867], ["H", "2a", 0.4415, 0.1669, 0.777], ["H", "2a", 0.4892, 0.5968, 0.0569], ["O", "2a", 0.1854, 0.477, 0.9855], ["O", "2a", 0.24, 0.972, 0.0989], ["N", "2a", 0.2209, 0.9699, 0.3877], ["N", "2a", 0.3742, 0.1601, 0.8736], ["N", "2a", 0.4214, 0.0414, 0.6013]]}}, "values": {"formation_energy_eV_per_atom": -0.334, "energy_above_hull_meV_per_atom": 141, "cohesive_energy_eV_per_atom": 4.7, "band_gap_eV": 4.7, "gap_is_direct": false, "least_direct_gap_eV": 4.78, "density_g_per_cm3": 1.53, "volume_Å3_per_atom": 8.45, "magnetic_order": "none", "covalent_groups_of_non_metals_per_formula_unit": {"C6H9N3O2": 1}, "dimensions_of_bonding": 0, "is_polar": true, "nearest_neighbours_Å": {"H–N": 1.04, "C–H": 1.08, "C–O": 1.25, "C–N": 1.32, "C–C": 1.37}, "neighbours": {"C1": "2 O at 1.25 and 1.26 Å (126° apart) and 1 C at 1.53 Å", "C2": "1 H at 1.08 Å, 1 N at 1.37 Å and 1 C at 1.37 Å (N–C–C 106°)", "C3": "1 H at 1.09 Å, 1 N at 1.49 Å and 2 C at 1.53 and 1.54 Å", "C4": "2 H at 1.09 and 1.10 Å (107° apart) and 2 C at 1.49 and 1.54 Å (C–C–C 112°)", "C5": "2 C at 1.37 and 1.49 Å and 1 N at 1.38 Å", "C6": "1 H at 1.08 Å and 2 N at 1.32 and 1.35 Å (N–C–N 112°)", "H1, H2, H3, H5 and H7": "1 C at 1.08 to 1.10 Å", "H4": "1 N at 1.04 Å, facing 1 O at 1.72 Å (N–H···O 161°)", "H6 and H9": "1 N at 1.04 Å, facing 1 O at 1.77 Å (N–H···O 155 to 166°)", "H8": "1 N at 1.04 Å, facing 1 N at 1.84 Å (N–H···N 143°)", "O1 and O2": "1 C at 1.25 to 1.26 Å", "N1": "1 H at 1.04 Å and 2 C at 1.35 and 1.37 Å (C–N–C 108°)", "N2": "3 H at 1.04 Å and 1 C at 1.49 Å", "N3": "2 C at 1.32 and 1.38 Å (106° apart)"}, "lowest_mixture_of_other_formulas": [{"formula": "NH4CH2O2N", "space_group": "Ibam", "share_of_atoms": 0.55, "formation_energy_eV_per_atom": -0.731, "structure_is_from": "the Materials Project"}, {"formula": "C", "share_of_atoms": 0.25}, {"formula": "NH3", "space_group": "P2_13", "share_of_atoms": 0.2, "formation_energy_eV_per_atom": -0.365, "structure_is_from": "the Materials Project"}], "energy_above_that_mixture_meV_per_atom": 141}, "measured": ["Measured at 105 K: a = 5.166 Å, b = 7.276 Å, c = 9.498 Å and β = 97.32° (Novelli et al., Acta Crystallographica B, 2021; COD 2108883). The relaxed volume is 4.6% smaller. In the measured cell, the relaxed fractional coordinates put every atom but H within 0.08 Å of its measured place, and every H within 0.13 Å. A measured place of H is often rough, above all where it was found with X-rays, which hardly see H and put it too near the atom that it is bonded to.", "Measured: volume 8.85 Å³/atom (105 K, diffraction).", "Measured: volume 8.80 Å³/atom (5 K, diffraction)."], "notes_on_the_results": {"notes": ["The strongest bonds, judged by their lengths, form separate C₆H₉O₂N₃ groups, and the shortest contact between those is H–O at 1.72 Å. Between atoms other than H it is O–N at 2.72 Å.", "The relaxed crystal is itself among the listed phases, and the Materials Project or the COD lists a sample in its space group.", "No moments survive from a start with parallel spins.", "The band gap is indirect, from the zone-boundary point k = (0.5, 0, −0.5) to the zone-boundary point k = (0, 0, 0.5). The least direct gap lies at the zone-boundary point k = (0.5, 0, −0.5). Here k is in the reciprocal axes of the conventional cell."]}, "run_times": {"relaxation_and_ground_state": ["The learned potential PET-MAD, first guess at the structure, which DFT may not use (40 atoms): 3.6 min on 4 vCPUs (AMD EPYC).", "r²SCAN+rVV10 single point (40 atoms, 30 k-points, spin-polarised): 11 s on 16 vCPUs (AMD EPYC).", "r²SCAN+rVV10 relaxation, 2 runs (40 atoms): 17 s (120 k-points, 2 steps) and 33 s (30 k-points, 15 steps) on 16 vCPUs (AMD EPYC).", "r²SCAN+rVV10 single point with band energies, 2 runs (40 atoms, 30 k-points): 8 s (bands at 10 k-points) and 15 s (bands at 74 k-points) on 16 vCPUs (AMD EPYC).", "Together these used 37 vCPU-minutes."]}}